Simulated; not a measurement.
{"property": "energy of a planar fault", "host": "BAs", "host_structure": "zinc-blende", "fault": "shifted antiphase boundary on (1 1 0)", "series": ["The shifted antiphase boundary on (1 1 0) in zinc-blende crystals", "Planar faults in zinc-blende BAs"], "definition": "The energy is the excess over the perfect crystal, for each unit of the fault's area. The two elements change places across the boundary, and one side is shifted by 1/4[1 -1 2], so that as built no like atoms bond.", "method": "r²SCAN, with plane waves and PAW, in a periodic cell of 72 atoms with no vacuum, and two boundaries in its 62 Å. The learned potential PET-MAD relaxed 4 shaken starts, and 4 in cells doubled in the plane. r²SCAN relaxed the ideal structure, the potential's lowest and a shake of the best, with the atoms and the cell's third vector free. No atom was added or removed. The plane waves faded out smoothly about a cutoff of 390 eV, with Gaussian smearing of 0.01 eV, and energies are taken to zero width. It was relaxed on 8×6×1 k-points, and its energy is on 14×10×1. The DFT code's search for lower electronic states ran on each final structure, and included magnetic ones. HSE06, PBEsol and LDA repeated it as single points on r²SCAN's structures, at 300, 300 and 300 eV. The structures were scaled by 0.997 for PBEsol and 0.989 for LDA, which brings the pure host to that functional's own volume. HSE06 took the coarser mesh, and its energies add r²SCAN's change from that to the finer one. TASK gave band edges alone. There is no spin–orbit coupling, and no vibration or temperature. Neighbours are listed out to 2.53 Å, or to 1.22 times the nearest one's distance if that is more.", "known_errors": "Boundaries of this sort haven't been checked against measurements. Cells half as long again moved 14 faults' energies by 1.2 mJ/m² (0.5%) on average, and at most by 9 (2.5%). A search with about three times the starts changed none of 19 boundaries drawn at random.", "fault_energy_mJ_per_m2": {"r2SCAN": 1546, "HSE06": 1542, "PBEsol": 1489, "LDA": 1569}, "agreement": "The methods agree on the sign. They span 80, or 5% of their mean size.", "band_edges": {"about": "These are one-electron levels of the repeated cell, with no exciton. Each shift is from the perfect crystal's edge, aligned by the atoms' potentials midway between faults, and a narrowing over the gap means that the bands overlap. r²SCAN looked for the edges at the crystal's valleys and along lines of the plane's zone, and the other functionals took its best k-points, which are in the cell's first two reciprocal vectors. A share is a level's within 4 Å of a fault's middle, where 22% of the atoms lie. A level that the fault binds weakly or repels depends on the faults' spacing. A shift away from the gap comes from the repetition, and a lone fault has none. Against 12 measured falls of an exciton's energy at stacking faults, HSE06's narrowing had a median error of 23% (0.03 eV). It was within 15% for six of seven faults in 4H-SiC and 78% too large for the (4,1) fault, and 31 to 52% too small in GaN, ZnO and GaAs. Other boundaries' levels weren't checked. Cells half as long again moved five narrowings by 0.02 eV (14%) on average, and more than doubled 3C-SiC's, which is polar.", "HSE06": {"perfect_gap_eV": 1.827, "narrowing_eV": 0.147, "last_filled_level": {"shift_eV": 0.105, "share_near_a_fault": 0.72, "k_in_the_plane": [0.0, 0.0]}, "first_empty_level": {"shift_eV": -0.042, "share_near_a_fault": 0.32, "k_in_the_plane": [0.0, 0.2]}}, "r2SCAN": {"perfect_gap_eV": 1.375, "narrowing_eV": 0.192, "last_filled_level": {"shift_eV": 0.111, "share_near_a_fault": 0.73, "k_in_the_plane": [0.0, 0.0]}, "first_empty_level": {"shift_eV": -0.082, "share_near_a_fault": 0.88, "k_in_the_plane": [0.0, 0.5]}}, "TASK": {"perfect_gap_eV": 1.59, "narrowing_eV": 0.219, "last_filled_level": {"shift_eV": 0.119, "share_near_a_fault": 0.72, "k_in_the_plane": [0.0, 0.0]}, "first_empty_level": {"shift_eV": -0.101, "share_near_a_fault": 0.48, "k_in_the_plane": [0.0, 0.2]}}, "agreement_on_the_narrowing": "The methods agree on the sign. They span 0.072, or 39% of their mean size."}, "at_the_fault_r2SCAN": {"energy_for_each_cell_of_the_plane_meV": 1561.7, "area_of_that_cell_ang2": 16.19, "on_the_coarser_mesh_mJ_per_m2": 1546, "expansion_along_the_normal_ang": 0.302, "nearest_inequivalent_atoms": [{"element": "B", "height_ang": -4.38, "neighbours_ang": "4 As at 2.070", "bader_charge_e": 0.21}, {"element": "As", "height_ang": -4.38, "neighbours_ang": "3 B at 2.070, 1 B at 2.075", "bader_charge_e": -0.21}, {"element": "B", "height_ang": -2.71, "neighbours_ang": "2 As at 2.049, 1 As at 2.059, 1 As at 2.073", "bader_charge_e": 0.22}, {"element": "As", "height_ang": -2.7, "neighbours_ang": "1 B at 2.020, 2 B at 2.049, 1 B at 2.071", "bader_charge_e": -0.2}, {"element": "B", "height_ang": -1.1, "neighbours_ang": "1 As at 2.020, 2 As at 2.061, 1 As at 2.154", "bader_charge_e": 0.18}, {"element": "As", "height_ang": -1.05, "neighbours_ang": "3 B at 2.060, 1 B at 2.154", "bader_charge_e": -0.2}]}, "starts_on_the_coarser_mesh_r2SCAN": [{"start": "the ideal structure", "atoms": 72, "energy_mJ_per_m2": 1546, "sideways_move_from_the_ideal_ang": 0.12, "ended": "as the one given"}, {"start": "the potential's lowest", "atoms": 72, "energy_mJ_per_m2": 1546, "sideways_move_from_the_ideal_ang": 0.12}, {"start": "a shake of the best", "atoms": 72, "energy_mJ_per_m2": 1546, "sideways_move_from_the_ideal_ang": 0.12}], "perfect_crystal_r2SCAN": {"space_group": "F-43m (216)", "unstrained_cell_to_which_the_indices_refer": {"a_ang": 4.785, "b_ang": 4.785, "c_ang": 4.785, "alpha": 90.0, "beta": 90.0, "gamma": 90.0}, "bulk_modulus_at_fixed_shape_and_sites_GPa": 141, "unstrained_gap_eV": 1.38, "atoms": [{"element": "B", "neighbours_ang": "4 As at 2.072", "bader_charge_e": 0.21}, {"element": "As", "neighbours_ang": "4 B at 2.072", "bader_charge_e": -0.21}]}, "structure_r2SCAN": {"space_group": "Pnma (62)", "cell_ang": [[3.383, 0.0, 0.0], [0.0, 4.785, 0.0], [0.0, 0.0, 61.502]], "atoms_ang": ["B 1.692 2.452 0.544", "As 0.000 3.648 0.544", "B 0.000 0.059 2.236", "As 1.692 1.255 2.235", "B 1.692 2.451 3.927", "As 0.000 3.647 3.928", "B 0.000 0.059 5.619", "As 1.692 1.255 5.618", "B 1.692 2.452 7.309", "As 0.000 3.648 7.311", "B 0.000 0.060 9.003", "As 1.692 1.256 9.001", "B 1.692 2.453 10.690", "As 0.000 3.644 10.696", "B 0.000 0.085 12.368", "As 1.692 1.241 12.370", "B 1.692 2.472 13.971", "As 0.000 3.649 14.026", "As 1.692 2.332 16.121", "B 0.000 3.508 16.176", "As 0.000 -0.045 17.777", "B 1.692 1.111 17.779", "As 1.692 2.337 19.452", "B 0.000 3.528 19.457", "As 0.000 -0.059 21.147", "B 1.692 1.137 21.144", "As 1.692 2.333 22.836", "B 0.000 3.529 22.838", "As 0.000 -0.059 24.529", "B 1.692 1.137 24.528", "As 1.692 2.334 26.220", "B 0.000 3.530 26.220", "As 0.000 -0.059 27.912", "B 1.692 1.137 27.911", "As 1.692 2.333 29.603", "B 0.000 3.529 29.604", "As 0.000 -0.059 31.295", "B 1.692 1.137 31.294", "As 1.692 2.333 32.986", "B 0.000 3.529 32.987", "As 0.000 -0.058 34.678", "B 1.692 1.138 34.677", "As 1.692 2.333 36.369", "B 0.000 3.529 36.370", "As 0.000 -0.059 38.062", "B 1.692 1.137 38.060", "As 1.692 2.333 39.751", "B 0.000 3.529 39.754", "As 0.000 -0.055 41.446", "B 1.692 1.135 41.441", "As 1.692 2.348 43.120", "B 0.000 3.503 43.119", "As 0.000 -0.061 44.777", "B 1.692 1.116 44.722", "B 0.000 0.080 46.927", "As 1.692 1.257 46.871", "B 1.692 2.477 48.530", "As 0.000 3.633 48.528", "B 0.000 0.061 50.208", "As 1.692 1.252 50.202", "B 1.692 2.452 51.894", "As 0.000 3.648 51.897", "B 0.000 0.059 53.588", "As 1.692 1.255 53.587", "B 1.692 2.452 55.279", "As 0.000 3.648 55.279", "B 0.000 0.059 56.971", "As 1.692 1.255 56.970", "B 1.692 2.451 58.662", "As 0.000 3.647 58.663", "B 0.000 0.059 60.354", "As 1.692 1.255 60.354"]}, "run_times": ["r²SCAN relaxation of the perfect crystal, in the DFT code (2 atoms): 7 s on 8 vCPUs (AMD EPYC).", "a search of a boundary's structures on the learned potential PET-MAD (72 atoms): 58 s on 16 vCPUs (AMD EPYC).", "r²SCAN relaxation of a fault, with single points of it and of the perfect crystal, in the DFT code (72 atoms): 2,178 s on 16 vCPUs (Intel Xeon).", "HSE06 single points on r²SCAN's structures, in the DFT code (72 atoms): 1,190 s on 32 vCPUs (Intel Xeon).", "PBEsol search for the perfect crystal's volume, in the DFT code (2 atoms): 7 s on 8 vCPUs (AMD EPYC).", "PBEsol single points on r²SCAN's structures, in the DFT code, 2 runs (72 atoms): 92 to 126 s each on 16 vCPUs (Intel Xeon, Intel Xeon Platinum 8488C).", "LDA search for the perfect crystal's volume, in the DFT code (2 atoms): 5 s on 8 vCPUs (Intel Xeon).", "LDA single points on r²SCAN's structures, in the DFT code, 2 runs (72 atoms): 65 to 96 s each on 16 vCPUs (AMD EPYC, Intel Xeon 6975P-C).", "TASK single points on r²SCAN's structures, in the DFT code, 2 runs (72 atoms): 122 to 703 s each on 16 vCPUs (AMD EPYC, Intel Xeon)."]}